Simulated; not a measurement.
{"formula": "YPdGa", "space_group": "Pnma", "property": "vacancy", "of": {"defect": "Y vacancy", "charge": 0}, "method": {"name": "r²SCAN supercell, relaxed in a fixed cell", "program": "dft", "known_error": "In 25 pure metals the vacancy's energy was 0.3 eV from the measured one on average and up to 1.1 eV off; no alloy or metallic compound was checked, and of magnetic compounds only two oxides, whose O vacancies were 0.3 and 0.9 eV too high."}, "notes": ["It is in a supercell of 48 atoms that repeats every 10.3 Å.", "In the compound the chemical potential of Y is at most its element's, and wherever it is lower, the vacancy costs less by as much."], "caution": "Some of these results are doubtful; see the notes after them.", "structure": {"cell": {"a": 6.986, "b": 4.46, "c": 7.548}, "sites": [["Y", "4c", 0.015, 0.25, 0.2018], ["Pd", "4c", 0.2891, 0.25, 0.9085], ["Ga", "4c", 0.1826, 0.25, 0.5796]], "relaxed_in": "r²SCAN", "starting_structure": "a calculated one from the Materials Project"}, "values": {"formation_energy_with_its_atom_put_in_its_element_eV": 3.28, "the_same_with_no_atom_moved_eV": 3.54, "element_as": "hcp Y (space group P6_3/mmc, ferromagnetic in r²SCAN, unlike the real metal; the moments lower that metal by about 40 meV per Y atom)", "change_of_net_moment_muB": 0.0}, "ground_state": {"method": "r²SCAN", "program": "dft", "energy_above_hull_meV_per_atom": 0, "magnetic_order": "none"}, "notes_on_the_results": {"notes": ["Relaxing moves the nearest atoms: 6 Pd by 0.03 Å outwards on average; 6 Ga by between 0.21 Å inwards and 0.07 Å outwards.", "One Y lies 7.0 Å away, about as far as the supercell reaches, yet its bond to one Pd, which is 4.9 Å from the defect, goes from 3.34 to 3.45 Å. So the distortion may be that of the defect and its copies together, and a lone one's may differ. A learned potential (PET-OMat) gave DFT its first guess, and found no other low minimum by pushing the atoms around this vacancy.", "The remaining notes are on the crystal's structure and ground state.", "Learned potentials relaxed some other structures of this formula and put them higher, and DFT didn't calculate them, so one may still be lower."]}, "run_times": {"this_property": ["The learned potential PET-OMat, relaxations of a supercell with a vacancy (47 atoms, 1 defect position): 24 s on 16 vCPUs (Intel Xeon).", "r²SCAN relaxation in a fixed cell, 2 runs (16 k-points, 4 steps): 36 s (48 atoms) and 38 s (47 atoms) on 16 vCPUs (AMD EPYC).", "r²SCAN single point, 5 runs: from 20 s (47 atoms, 16 k-points) to 3.0 min (47 atoms, 192 k-points) on 16 vCPUs (AMD EPYC), summing to 5.5 min.", "r²SCAN single point (12 atoms, 64 k-points): 11 s on 4 vCPUs (AMD EPYC).", "Together these used 1.9 vCPU-hours.", "Its runs, timed or not, include those on the perfect crystal, but not any shared ones behind its element's energy."]}}